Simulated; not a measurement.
{"formula": "NaYbCl4", "space_group": "P2/c", "property": "orbital make-up of the electronic states", "method": {"name": "r²SCAN+rVV10, with Löwdin's projections of the states", "program": "our DFT code", "known_error": "In our tests on 61 crystals, our DFT code and VASP agreed within 0.05 eV on a centre and 1 point on a share nine times in ten, but another choice of orbitals often changes a share by 10 to 60% of itself, and typically moves a centre by 0.1 eV, or by 0.3 for an early metal's d and 0.7 for a metal's p."}, "notes": ["Our DFT code projects the states on free atoms' orbitals, made orthogonal by Löwdin's method, and our own script averages over energy, so counts and shares are approximate.", "A shell's centre is the mean energy of the middle 80% of its filled states, over all its element's atoms, and its marks are the means around their 10% and 90% points. Its count includes its share of the bonds, so a formally empty shell has one too.", "Energies are from the valence-band top, and states are counted down to −12 eV, or −17 for Yb 5d and Cl 3p. A shell may have gaps between its marks, so its centre is a mean and needn't be a level. Weight in a distant band can pull a mark far out, and the centre too.", "The shares of the highest filled and the lowest empty state are means over any states that are degenerate with them. Those within 0.3 eV can differ, since a flatter band nearby can outweigh that state.", "The rest of the states lies in shells that aren't named, such as most elements' outer s, or in no orbital, as between the atoms. Most metals' empty p shells aren't projected on, so their neighbours' counts and shares take in part of that weight.", "The d shell of Yb is wide enough to take in part of the neighbours' states, so its weight in the filled states can be too high.", "These states are calculated without spin–orbit coupling, which would split Yb 4f.", "The remaining notes are on the crystal's structure and ground state.", "r²SCAN binds trivalent Yb too weakly, by about 0.6 eV for each Yb atom beyond its usual error, and divalent YbCl₂ by 0.4, in our tests against measurement. It also puts Yb's filled 4f levels too high, which narrows the gap of a compound of divalent Yb or closes it.", "Beside the open 4f shell of trivalent Ce, Eu or Yb, the gap in r²SCAN+rVV10 usually opens at the 4f levels, and was 4 to 8 times too narrow in our tests on five oxides.", "r²SCAN+rVV10 can choose the wrong magnetic order, or give one to a crystal that really has none."], "caution": "The crystal's structure or ground state is in some doubt; see the notes after the results.", "structure": {"cell": {"a": 6.115, "b": 7.608, "c": 6.719, "beta": 91.77}, "sites": [["Na", "2e", 0, 0.1414, 0.25], ["Yb", "2f", 0.5, 0.6507, 0.25], ["Cl", "4g", 0.2483, 0.1239, 0.5919], ["Cl", "4g", 0.2695, 0.393, 0.07]], "relaxed_in": "r²SCAN+rVV10", "starting_structure": "a guess, made by putting other elements into another crystal's structure, and relaxing or resizing it with learned potentials"}, "values": {"filled_shells": {"Yb 5d": {"electrons_per_atom": 1.8, "centre_eV": null, "lower_mark_eV": null, "upper_mark_eV": -0.9}, "Yb 4f": {"electrons_per_atom": 13.1, "centre_eV": -1.51, "lower_mark_eV": -2.4, "upper_mark_eV": -0.6}, "Cl 3p": {"electrons_per_atom": 5.5, "centre_eV": -1.29, "lower_mark_eV": -2.5, "upper_mark_eV": -0.2}}, "shares_within_0.3_eV_of_the_valence_band_top_percent": {"Cl 3p": 85, "Yb 4f": 13, "Yb 5d": 1, "the rest": 1}, "shares_within_0.3_eV_of_the_conduction_band_bottom_percent": {"Yb 4f": 85, "Cl 3p": 15}, "shares_of_the_highest_filled_state_percent": {"Cl 3p": 92, "Yb 4f": 6, "Yb 5d": 1}, "shares_of_the_lowest_empty_state_percent": {"Yb 4f": 88, "Cl 3p": 11}}, "ground_state": {"method": "r²SCAN+rVV10", "program": "our DFT code", "energy_above_hull_meV_per_atom": 0, "magnetic_order": "antiferromagnetic", "kind_of_order_is_decided_in_this_method": false}, "notes_on_the_results": {"notes": ["Part of Yb 5d lies far down, among the s bands, which pull its lower mark down to −13.7 eV, and can pull its centre too, which comes out at −4.74 eV, so neither is given as a value.", "The remaining notes are on the crystal's structure and ground state.", "The magnetic order is undecided, since the states that were compared may fill their orbitals differently.", "Against the structure on which the magnetic orders were first compared, the lowest one's relaxation strains the crystal by up to 2.0% and shifts atoms by up to 0.04 Å."]}, "run_times": {"this_property": ["Our DFT code, r²SCAN+rVV10 single point with density of states (24 atoms, 60 k-points, 360-point k-mesh for the density of states, spin-polarised): 5.6 min on 16 vCPUs (Intel Xeon)."]}}